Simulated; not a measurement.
{"formula": "Ba3Sr2Au3", "space_group": "Cm", "property": "Bader charges", "method": {"name": "r²SCAN, with Bader's analysis of the density", "program": "our DFT code", "known_error": "In our tests on over 100 crystals, our DFT code's and VASP's mean charges of an element differed by 0.01 e in the median, and by about 0.3 e at most, in perchlorates, where our DFT code's match a calculation with all the electrons."}, "notes": ["Sites are numbered by element in the order of the structure's list, and are given only where an element's atoms differ by 0.05 e or more.", "A Bader charge is not an oxidation state: in a salt it's usually smaller, and in an alloy it also counts how the atoms share the space.", "Our own script averages the atoms' charges, and gives any maximum of the density on a bond between two like atoms of a non-metal or metalloid to those atoms.", "Electrons between the atoms, as in an electride, count as an atom's unless the density has a maximum there.", "The values leave out spin–orbit coupling."], "values": {"mean_charges_e": {"Ba": 1.05, "Sr": 1.07, "Au": -1.77}, "charges_of_unlike_sites_e": {"Ba1": 0.97, "Ba2": 0.95, "Ba3": 1.02, "Ba4": 1.14, "Ba5": 1.1, "Ba6": 1.15, "Sr1": 0.98, "Sr2": 1.08, "Sr3": 1.1, "Sr4": 1.11, "Au1": -1.82, "Au2": -1.9, "Au3": -1.71, "Au4": -1.64, "Au5": -1.77, "Au6": -1.77}, "mean_basin_volumes_Å3": {"Ba": 41.9, "Sr": 36.3, "Au": 54.7}}, "structure": {"cell": {"a": 14.381, "b": 6.396, "c": 15.766, "beta": 91.53}, "sites": [["Ba", "2a", 0, 0, 0], ["Ba", "2a", 0.0095, 0, 0.2639], ["Ba", "2a", 0.1023, 0, 0.7586], ["Ba", "2a", 0.309, 0, 0.1306], ["Ba", "2a", 0.41, 0, 0.461], ["Ba", "2a", 0.7999, 0, 0.6299], ["Sr", "2a", 0.1245, 0, 0.4949], ["Sr", "2a", 0.3877, 0, 0.8198], ["Sr", "2a", 0.715, 0, 0.9479], ["Sr", "2a", 0.7287, 0, 0.3192], ["Au", "2a", 0.2127, 0, 0.9387], ["Au", "2a", 0.2268, 0, 0.3247], ["Au", "2a", 0.2807, 0, 0.6358], ["Au", "2a", 0.8273, 0, 0.1328], ["Au", "2a", 0.8885, 0, 0.8237], ["Au", "2a", 0.9107, 0, 0.4459]], "relaxed_in": "r²SCAN", "starting_structure": "a calculated one from the Alexandria database"}, "ground_state": {"method": "r²SCAN", "program": "our DFT code", "energy_above_hull_meV_per_atom": 76, "magnetic_order": "none"}, "run_times": {"this_property": ["Our DFT code, r²SCAN single point with Bader charges (16 atoms, 128 k-points): 41 s on 16 vCPUs (AMD EPYC)."]}}